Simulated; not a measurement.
{"fragment": "ScCp2Cl", "formula": "ScC10H10Cl", "covered_by": "Cl*, 14 in the cell, or 6.9 a nm²", "abbreviations": {"Cp": "cyclopentadienyl, C5H5"}, "face": "Al₃Sc(111)", "about": "Part of a network of reactions for the thermal atomic layer deposition of Al3Sc on itself. The slab was cut from the crystal at rev-vdW-DF2's lattice (a = 4.094 Å), and is 7.3 Å thick, with its lowest 50% of atoms held and Al and Sc outermost. In rev-vdW-DF2 it had the lowest surface energy of 9 endings of 5 low-index faces that aren't polar, each in its smallest cell, at chemical potentials midway between those of the film's equilibria with its two neighbouring solids. In rev-vdW-DF2's tests of this slab with Cl, CO and an adatom, a finer k-mesh than the energies' moved an energy of adsorption by up to 0.03 eV (2.3%), a wider cell (where the site was the same) by 0.04 eV (2.8%), and more held layers by 0.11 eV (7.6%), where the percentages are of those energies' mean size.", "method": "Plane-wave PAW DFT in our DFT code. rev-vdW-DF2 made the structures and vibrations, from starts that learned potentials proposed, and r²SCAN+rVV10, optB88-vdW and RPBE are single points on those structures. optB88-vdW is close kin to rev-vdW-DF2, so their agreement shows little. RPBE has no dispersion, so it binds large fragments too weakly, to the slab and to each other. A star marks what is adsorbed. Energies are electronic, with no zero-point energy unless they say so. PET-MAD ran with D3 dispersion. The slab is Al84Sc28, with its lowest 56 atoms held, in a cell of 2.03 nm² by 27.5 Å, with a dipole correction. Its k-mesh is 2×2 shifted for structures and 2×2 shifted for energies, which are extrapolated from a Gaussian smearing of 0.2 eV. Each energy had a search for lower electronic states. rev-vdW-DF2's also tested for a magnet, and the other methods have spin only where it found one. In a bond or a structure the slab's atoms are marked (s) and the layer's (l), and z is from the slab's highest atom under the layer alone. Atoms count as bonded within 1.22 times the sum of their covalent radii plus 0.1 Å, and hollows of different stacking aren't told apart. Wavenumbers are with the slab held still, so by the reduced mass the stretch of a bond to one of its atoms is too low, by up to about half where that atom is much the lighter. The layer is held still too, so the stretch of a heavy atom's bond to one of its light atoms can be several times too low. The layer's copies are spectators, and whatever the equation names is added to them. Every structure has that same count, which stay whole on the slab but are arranged anew, and its energy is taken against the layer alone, as its own search arranged it, which needn't be the lowest way. What is added can squeeze the spectators into the rest of a small cell, which can cost more than on a wide face at this coverage. Only a metal atom that is added, bare or in a complex, may bond to spectators, and not if one of its ligands is their like. Any other bond to one counts as another species, and so as another step. Whether such a layer would form, or last at a process's temperature, isn't tested here.", "the_layer_alone_in_rev-vdW-DF2": {"copies_by_their_bonds": {"Cl to 1 Al and 1 Sc": 10, "Cl to 2 Al and 1 Sc": 4}}, "known_errors": ["Against 9 binding energies of H, O and small molecules on Ru, Rh and Ir, derived from measurements, the mean absolute error was 0.33 eV (29% of the mean size) in rev-vdW-DF2, 0.49 (43%) in r²SCAN+rVV10, 0.33 (29%) in optB88-vdW and 0.29 (25%) in RPBE. In rev-vdW-DF2, all of them were too strong. RPBE's error is mostly that of NH₃ and two alkanes, which it binds too weakly or not at all. In rev-vdW-DF2, 7 differences between them of over 0.2 eV (0.61 on average) were 25% off, and 100% had the right sign. So rev-vdW-DF2 missed our pass mark (0.2 eV and 25%, with differences under 50% off and 85% right in sign). Trends between faces are barely tested. No measured case had a halogen, a precursor or a large ligand, or was on Mo or a compound.", "In all 26 whole reactions that were checked against tabulated enthalpies (of metal halides, carbonyls and RuO₄), all four methods put the way from the gaseous precursor to the film too far uphill, by a mean 1.6 to 1.9 eV a molecule (47% to 57% of the mean size). Their spread doesn't show this error, and how it's shared among the steps is unknown.", "That check is of clean faces. Among spectators only two values were checked, water's binding among O on Ru and CO's barrier to burning among O on Rh (with 0.44 of a layer, against the measured 0.5), and the mean absolute error was 0.18 eV (20% of the mean size) in rev-vdW-DF2, 0.33 (37%) in r²SCAN+rVV10, 0.18 (21%) in optB88-vdW and 0.27 (30%) in RPBE. These are too few for a pass.", "A lower arrangement may exist. A fragment that is no step's reactant has seldom had such a start.", "Of 161 random states and tops on covered faces, a search twice as long from another seed found one lower by over 0.1 eV for 29 (18%), by 1.12 eV at most, and only a higher one for 25. It found one for 1 of the 2 that had none.", "In 14 random cases with no spin in the narrower cells, VASP's r²SCAN+rVV10 gave the saddles' heights over their two ends within 0.008 eV of this program's on average (1.0% of their mean size), and 0.04 eV at worst."], "search": "The learned potential PET-MAD relaxed 56 starts, and then 32 changes to the lowest. The starts brought the free molecule down onto the layer or into a hole in it, or took its poses from the clean face, so a lower form may lie behind a barrier. Some were set aside, as it bonded to a spectator (24 starts). Another learned potential relaxed the lowest again. DFT relaxed 5 of the proposed structures.", "reaction": "ScCp2Cl(g) → ScCp2Cl*", "its_energy_eV": {"covered": {"rev-vdW-DF2": -1.13, "r²SCAN+rVV10": -1.18, "optB88-vdW": -1.35, "RPBE": 0.07, "range": "1.42 eV, 152% of their mean size (0.22 eV without RPBE)", "signs": "differ, but only by RPBE's"}, "clean": {"rev-vdW-DF2": -1.4, "r²SCAN+rVV10": -1.41, "optB88-vdW": -1.51, "RPBE": -0.16}}, "rise_from_the_clean_face_eV": {"rev-vdW-DF2": 0.27, "r²SCAN+rVV10": 0.23, "optB88-vdW": 0.16, "RPBE": 0.23, "range": "0.11 eV, 49% of their mean size (0.11 eV without RPBE)", "signs": "agree"}, "in_rev-vdW-DF2": {"bonded": "Cl to 1 Sc", "bonded_on_the_clean_face": "Cl to 1 Sc", "bonds_to_the_slab_Å": {"Cl22–Sc(s)": [2.58]}, "own_bonds_Å": {"Sc1–C2": 2.44, "Sc1–C4": 2.44, "C2–C4": 1.42, "Sc1–C6": 2.46, "C4–C6": 1.42, "Sc1–C8": 2.46, "C6–C8": 1.42, "Sc1–C10": 2.46, "C2–C10": 1.42, "C8–C10": 1.42, "Sc1–C12": 2.45, "Sc1–C14": 2.45, "C12–C14": 1.42, "Sc1–C16": 2.45, "C14–C16": 1.42, "Sc1–C18": 2.46, "C16–C18": 1.42, "Sc1–C20": 2.44, "C12–C20": 1.42, "C18–C20": 1.42, "Sc1–Cl22": 2.46}, "bader_charge_e": 0.04, "bader_charges_e": {"Sc1": 1.73, "C2": -0.16, "C4": -0.15, "C6": -0.13, "C8": -0.16, "C10": -0.14, "C12": -0.14, "C14": -0.14, "C16": -0.17, "C18": -0.13, "C20": -0.17, "Cl22": -0.73}, "work_function_eV": {"the_layer_alone": 4.98, "with_it": 4.18}, "wavenumbers_cm-1": "30 35 38 50 58 69 71 85 91 129 162 248 250 257 273 304 367 412 598 603 606 607 781 783 785 791 793 802 832 833 834 836 879 885 889 895 1006 1008 1008 1010 1049 1052 1054 1056 1122 1124 1247 1249 1350 1353 1359 1361 1425 1426 1426 1428 3121 3121 3122 3124 3134 3135 3145 3147 3151 3155", "to_the_nearest_spectators_Å": ["H13–Cl(l) 2.89", "H7–Cl(l) 2.92", "H13–Cl(l) 2.92"], "structure_Å": "Sc1 0.00 0.00 4.69; C2 -2.00 0.02 6.09; H3 -2.12 0.81 6.84; C4 -2.44 0.07 4.74; H5 -2.95 0.91 4.26; C6 -2.09 -1.15 4.13; H7 -2.28 -1.43 3.09; C8 -1.43 -1.96 5.09; H9 -1.04 -2.96 4.92; C10 -1.38 -1.24 6.31; H11 -0.95 -1.59 7.24; C12 2.42 0.35 4.70; H13 2.99 0.07 3.81; C14 1.83 1.61 4.95; H15 1.87 2.47 4.28; C16 1.16 1.55 6.20; H17 0.61 2.36 6.67; C18 1.35 0.25 6.73; H19 0.98 -0.11 7.68; C20 2.12 -0.50 5.80; H21 2.44 -1.54 5.91; Cl22 0.03 0.63 2.32; Sc(s) -0.04 0.53 -0.26; Cl(l) 2.90 -2.11 1.92; Cl(l) -4.31 0.10 1.64; Cl(l) 3.75 2.09 1.85"}, "doubts": ["Some of these results are doubtful; see the notes after them."], "notes_on_the_results": {"doubts": ["In rev-vdW-DF2 1 of 5 starts of ScCp2Cl* didn't stay as they were. The lowest of those bonded to a spectator, or changed or pushed off one, 0.00 eV above the given state."]}, "run_times": ["a search for a fragment's layers with the learned potential PET-MAD (147 atoms): 6,198 s on 16 vCPUs (Intel Xeon).", "anneals by molecular dynamics, and relaxations with a learned potential, and not DFT (126 atoms): 127 s on one shared H100.", "relaxations with a learned potential, and not DFT, 2 runs (126 to 148 atoms): 2 to 4 s each on one shared H100.", "rev-vdW-DF2 relaxation of a slab in our DFT code, 9 runs (126 to 148 atoms): 102 to 744 s each on 16 vCPUs (AMD EPYC, Intel Xeon).", "rev-vdW-DF2 single point on a slab in our DFT code, with a search for lower electronic states, 4 runs (126 to 148 atoms): 47 to 154 s each on 16 vCPUs (AMD EPYC, Intel Xeon).", "a search for a fragment's poses with the learned potential PET-MAD (134 atoms): 1,449 s on 16 vCPUs (Intel Xeon).", "a search for a fragment's poses among spectators with the learned potential PET-MAD (148 atoms): 656 s on 16 vCPUs (Intel Xeon).", "r²SCAN+rVV10 single point on a slab in our DFT code, with a search for lower electronic states, 2 runs (126 to 148 atoms): 110 to 309 s each on 16 vCPUs (AMD EPYC, Intel Xeon).", "optB88-vdW single point on a slab in our DFT code, with a search for lower electronic states, 2 runs (126 to 148 atoms): 91 to 144 s each on 16 vCPUs (Intel Xeon).", "RPBE single point on a slab in our DFT code, with a search for lower electronic states, 2 runs (126 to 148 atoms): 37 to 44 s each on 16 vCPUs (AMD EPYC, Intel Xeon).", "rev-vdW-DF2 force constants of an adsorbate by finite differences in our DFT code, 4 runs (148 atoms): 828 to 3,257 s each on 16 vCPUs (AMD EPYC, Intel Xeon)."]}